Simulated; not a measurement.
{"formula": "LiMnPO4", "space_group": "Cmcm", "property": "relaxed structure and formation energy", "method": {"name": "r²SCAN+U (U = 1.7 eV on Mn)", "program": "dft", "known_error": "On oxides and halides with a U in our tests, it missed measured formation enthalpies by 0.03 eV per atom and volumes by 1% on average. Its competing phases and elements may have used any of our builds. Put on one zero, their energies agreed within 0.13 meV per atom in nine of ten, but about one magnetic run in fifty ended in another state."}, "notes": ["A learned potential took the relaxation's first steps, and DFT finished it. No distortion of lower symmetry was looked for, except any that an order of spins or orbitals brings, so the crystal may be unstable against one.", "The hull is built from a list of measured and predicted phases of these elements, in the same method. Most of those were relaxed by a learned potential and then loosely by DFT, which in a few left the potential's cell as it was.", "The energies of the metals with a U, and of O₂, F₂ and Cl₂, each have a shift that is fitted to measured formation enthalpies.", "A label such as O1 counts that element's sites, in the structure's order.", "The formation energy is relative to bcc Li, Mn's fitted energy, black P (measured enthalpies usually start from red P or else from white P, which lies higher) and O₂'s fitted energy.", "In our tests on oxides of divalent Mn or Ni, the gap in r²SCAN with a U was mostly too narrow, by up to 1.8 eV.", "r²SCAN+U can choose the wrong magnetic order, or give one to a crystal that really has none."], "structure": {"cell": {"a": 5.59, "b": 8.386, "c": 6.227}, "sites": [["Li", "4c", 0, 0.3354, 0.25], ["Mn", "4a", 0, 0, 0], ["P", "4c", 0, 0.6459, 0.25], ["O", "8f", 0, 0.2521, 0.5473], ["O", "8g", 0.2214, 0.5316, 0.25]], "relaxed_in": "r²SCAN+U (U = 1.7 eV on Mn)", "before_relaxation": {"source": "a calculated one from the Materials Cloud three-dimensional crystals database, as copied in the data set Massive Atomic Diversity", "space_group": "Cmcm", "cell": {"a": 5.568, "b": 8.339, "c": 6.227}, "sites": [["Li", "4c", 0, 0.3337, 0.25], ["Mn", "4a", 0, 0, 0], ["P", "4c", 0, 0.6472, 0.25], ["O", "8f", 0, 0.249, 0.5459], ["O", "8g", 0.2238, 0.5313, 0.25]]}}, "values": {"formation_energy_eV_per_atom": -2.517, "energy_above_hull_meV_per_atom": 17, "band_gap_eV": 4.36, "gap_is_direct": false, "least_direct_gap_eV": 4.49, "density_g_per_cm3": 3.57, "volume_Å3_per_atom": 10.43, "magnetic_order": "antiferromagnetic", "kind_of_order_is_decided_in_this_method": true, "net_moment_μB_per_formula_unit": 0.0, "dimensions_of_bonding": 3, "is_polar": false, "nearest_neighbours_Å": {"P–O": 1.53, "Li–O": 1.98, "Mn–O": 2.13}, "neighbours": {"Li": "4 O (2 at 1.98 and 2 at 2.06 Å) [LiO₄, with angles of 74, 106 and 139°]", "Mn": "6 O (2 at 2.13 and 4 at 2.22 Å) [MnO₆ octahedron]", "P": "4 O (2 at 1.53 and 2 at 1.56 Å)", "O1": "1 P at 1.53 Å, 1 Li at 1.98 Å and 1 Mn at 2.13 Å", "O2": "1 P at 1.56 Å, 1 Li at 2.06 Å and 2 Mn at 2.22 Å"}, "shortest_distances_of_other_pairs_Å": {"Mn–Mn": 3.11, "Li–Mn": 3.21}, "lowest_mixture_of_other_formulas": [{"formula": "Mn3(PO4)2", "space_group": "P2_1/c", "share_of_atoms": 0.619, "formation_energy_eV_per_atom": -2.431, "structure_is_from": "the Materials Project"}, {"formula": "Li3PO4", "space_group": "Pmn2_1", "share_of_atoms": 0.381, "formation_energy_eV_per_atom": -2.662, "structure_is_from": "the Materials Project"}], "energy_above_that_mixture_meV_per_atom": 3}, "measured": ["Measured on LiMn(PO4) (lithiophilite, Pnma): density 3.34 g/cm³ (printed as specific gravity).", "Measured on LiMnPO4 (lithiophilite, Pnma): density 3.5 g/cm³.", "Measured on LiMnPO4 (lithiophilite, Pnma): density 3.34 g/cm³.", "Measured on LiMnPO4 (Pnma): volume 10.81 Å³/atom (diffraction)."], "notes_on_the_results": {"notes": ["Through its 4 O, Li shares an edge with 1 P, and corners with 6 Mn and 2 P. Through its 6 O, Mn shares edges with 2 Mn, and corners with 6 Li and 6 P. Through its 4 O, P shares an edge with 1 Li, and corners with 2 Li and 6 Mn.", "The crystal lies 17 meV per atom above another structure of this formula, a measured one (COD 9011037) in space group Pnma. That structure has a formation energy of −2.533 eV per atom and 10.8 Å³ per atom, and is listed with 28 atoms in its primitive cell. On its own mesh of k-points, that structure's gap is 4.3 eV in r²SCAN+U (a full calculation may find another magnetic order, and a gap that differs by about 1 eV).", "Occupations of the d shells' natural orbitals, out of 1 for each spin, with U = 1.7 eV on Mn: Mn, majority 1.00 × 3, 0.99 × 2 and minority 0.09, 0.08, 0.03, 0.02 × 2.", "The band gap is indirect, from a point near k = (0.69, 0, 0.49) to Γ. The least direct gap lies at Γ. Here k is in the reciprocal axes of the conventional cell."]}, "run_times": {"relaxation_and_ground_state": ["r²SCAN+U single point, 9 runs (spin-polarised): from 8 s (14 atoms, 60 k-points) to 21 s (28 atoms, 30 k-points, light settings) on 4 vCPUs (AMD EPYC), summing to 1.8 min.", "r²SCAN+U single point, 5 runs (spin-polarised): from 7 s (28 atoms, 32 k-points, light settings) to 9 s (14 atoms, 288 k-points) on 16 vCPUs (AMD EPYC), summing to 41 s.", "r²SCAN+U relaxation, 2 runs (14 atoms, spin-polarised): 7 s (60 k-points, 5 steps) and 19 s (288 k-points, 6 steps) on 16 vCPUs (AMD EPYC).", "r²SCAN+U single point with band energies, 3 runs (14 atoms, 288 k-points, spin-polarised): from 8 s (bands at 15 k-points) to 16 s (bands at 130 k-points) on 16 vCPUs (AMD EPYC), summing to 34 s.", "Together these used 34 vCPU-minutes."]}}